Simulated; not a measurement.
{"formula": "Cs2HgU3S8", "space_group": "Cm", "property": "orbital make-up of the electronic states", "method": {"name": "r²SCAN+rVV10, with Löwdin's projections of the states", "program": "our DFT code", "known_error": "In our tests on 61 crystals, our DFT code and VASP agreed within 0.05 eV on a centre and 1 point on a share nine times in ten, but another choice of orbitals often changes a share by 10 to 60% of itself, and typically moves a centre by 0.1 eV, or by 0.3 for an early metal's d and 0.7 for a metal's p."}, "notes": ["Our DFT code projects the states on free atoms' orbitals, made orthogonal by Löwdin's method, and our own script averages over energy, so counts and shares are approximate.", "A shell's centre is the mean energy of the middle 80% of its filled states, over all its element's atoms, and its marks are the means around their 10% and 90% points. Its count includes its share of the bonds, so a formally empty shell has one too.", "Energies are from the Fermi level, and states are counted down to −12 eV, or −17 for Cs 5p, Hg 5d, U 6d and S 3p. A shell may have gaps between its marks, so its centre is a mean and needn't be a level. Weight in a distant band can pull a mark far out, and the centre too.", "In reality the 5f states of U are much changed by spin–orbit coupling and by correlation, which are left out, so their figures are only a rough guide.", "Densities of states are of both spins, and are converged to about 5%, except beside narrow peaks and in dips. Those at the Fermi level are averaged over about 0.1 eV, so beside a steep edge they take in its tail.", "The empty d shell of Cs isn't projected on, though those of Ca, Sr and Ba are. So the other atoms' figures take in part of that weight, and can read up to about a fifth higher than they would beside one of those three.", "The rest of the states lies in shells that aren't named, such as most elements' outer s, or in no orbital, as between the atoms. Most metals' empty p shells aren't projected on, so their neighbours' counts and shares take in part of that weight.", "The d shell of U is wide enough to take in part of the neighbours' states, so its weight in the filled states and at the Fermi level can be too high.", "These states are calculated without spin–orbit coupling, which would split Cs 5p and Hg 5d.", "The remaining notes are on the crystal's structure and ground state.", "A partly filled 5f shell has several states in r²SCAN, and a calculation can end in one that is up to 0.1 eV per atom above the lowest, with another gap and another ranking of the magnetic orders. An order of the 5f electrons can distort a crystal far more here than it really does: in our tests it strained a cubic one by 3.5%.", "The ground state's moments on uranium are the spins alone, without the orbital moments that spin–orbit coupling brings. The real moments on uranium, and their order, may be quite different, or they may vanish.", "r²SCAN puts the filled 5f levels of uranium too high and the empty ones too low, which can close a gap, and then makes its magnetic order unreliable.", "r²SCAN+rVV10 can give a metal moments that are too large, or that the real one lacks, and can choose the wrong order."], "caution": "The crystal's structure or ground state is in some doubt; see the notes after the results.", "structure": {"cell": {"a": 14.039, "b": 7.926, "c": 8.785, "beta": 109.45}, "sites": [["Cs", "2a", 0, 0, 0], ["Cs", "2a", 0.3374, 0, 0.0415], ["Hg", "2a", 0.5569, 0, 0.9148], ["U", "2a", 0.9378, 0, 0.4912], ["U", "4b", 0.1901, 0.2515, 0.497], ["S", "2a", 0.1372, 0, 0.6714], ["S", "2a", 0.2215, 0, 0.3267], ["S", "2a", 0.6631, 0, 0.6709], ["S", "2a", 0.7392, 0, 0.3218], ["S", "4b", 0.3857, 0.2644, 0.654], ["S", "4b", 0.4943, 0.267, 0.3314]], "relaxed_in": "r²SCAN+rVV10", "starting_structure": "a calculated one from the Alexandria database"}, "values": {"filled_shells": {"Cs 5p": {"electrons_per_atom": 6.0, "centre_eV": -8.65, "lower_mark_eV": -8.9, "upper_mark_eV": -8.4}, "Hg 5d": {"electrons_per_atom": 10.0, "centre_eV": -5.64, "lower_mark_eV": -5.7, "upper_mark_eV": -5.6}, "U 6d": {"electrons_per_atom": 2.5, "centre_eV": null, "lower_mark_eV": null, "upper_mark_eV": -2.2}, "U 5f": {"electrons_per_atom": 2.8, "centre_eV": -1.33, "lower_mark_eV": -2.7, "upper_mark_eV": -0.3}, "S 3p": {"electrons_per_atom": 4.5, "centre_eV": -2.63, "lower_mark_eV": -3.9, "upper_mark_eV": -1.4}}, "states_at_the_fermi_level_per_eV_per_atom": 0.14, "mean_states_per_eV_per_atom_in_ranges_from_the_fermi_level": {"−1.5 to 0 eV": 0.48, "−0.3 to 0 eV": 0.24, "0 to 0.3 eV": 0.25, "0 to 1.5 eV": 0.99}, "shares_at_the_fermi_level_percent": {"U 5f": 85, "S 3p": 6, "U 6d": 5, "the rest": 3}, "states_at_the_fermi_level_per_eV_per_atom_of_its_element": {"Hg 5d": 0.0, "U 6d": 0.036, "U 5f": 0.57, "S 3p": 0.016}}, "ground_state": {"method": "r²SCAN+rVV10", "program": "our DFT code", "energy_above_hull_meV_per_atom": 102, "magnetic_order": "ferromagnetic", "kind_of_order_is_decided_in_this_method": false}, "notes_on_the_results": {"notes": ["Part of U 6d lies far down, among the s bands, which pull its lower mark down to −12.5 eV, and can pull its centre too, which comes out at −4.83 eV, so neither is given as a value.", "Within 1.5 eV of the Fermi level the density of states, per eV and atom and averaged over about 0.1 eV, is highest (2.26) at +1.40 eV. Within 1.5 eV of the Fermi level it is lowest (0.055) at −0.35 eV.", "The remaining notes are on the crystal's structure and ground state.", "The crystal's relaxation began in space group R3m with 14 atoms in the primitive cell, and didn't keep that symmetry.", "The magnetic order is undecided, since the lowest states are too close to rank with confidence.", "The ground state's bands, in r²SCAN+rVV10, touch or overlap only slightly, and that functional can close a real gap.", "Spin–orbit coupling takes the ground state's density of states at the Fermi level from 0.14 to 0.22 per eV per atom."]}, "run_times": {"this_property": ["Our DFT code, r²SCAN+rVV10 single point with density of states (28 atoms, 5×5×5 k-mesh, 9×9×9 k-mesh for the density of states, spin-polarised): 36 min on 16 vCPUs (Intel Xeon)."]}}